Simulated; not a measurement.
{"formula": "Bi2Se3", "space_group": "R-3m", "property": "the elastic constants, and the bulk, shear and Young's moduli", "method": {"name": "small strains, starting from the crystal as relaxed in LAK", "program": "VASP 6.6.1", "run_in": "LAK", "as_run": ["VASP strained the relaxed crystal, in LAK."], "by_quantity": ["bulk modulus: LAK, Hill's mean"], "in_general": "The cell is strained slightly along each independent direction, its atoms are relaxed, and the elastic constants are read from the stresses, in the ground state's own method and magnetic order. The moduli are Hill's means for a dense polycrystal at 0 K. They say how a perfect crystal gives at first, and nothing of when it yields or breaks. Our DFT code, VASP or ABINIT gives the forces and stresses, and our own scripts fit the constants to them. Outside our DFT code they also relax the atoms, and they correct VASP's stress for its cutoff."}, "notes": ["VASP strained the relaxed crystal, in LAK."], "structure": {"cell": {"a": 4.263, "c": 30.432}, "sites": [["Bi", "6c", 0, 0, 0.3988], ["Se", "3a", 0, 0, 0], ["Se", "6c", 0, 0, 0.2175]], "relaxed_in": "LAK", "starting_structure": "a measured one from the Crystallography Open Database"}, "values": {"bulk_modulus_in_GPa": 27, "shear_modulus_in_GPa": 16, "Young's_modulus_in_GPa": 40}, "notes_on_the_results": {"notes": ["Elastic constants in GPa (atoms relaxed under strains of about 1%, x along a and y in the plane of a and b): C₁₁ = 74.7, C₁₂ = 21.4, C₁₃ = 13.9, C₃₃ = 27.4, C₄₄ = 10.8, C₁₄ = −5.2.", "A polycrystal, by Hill's mean: bulk modulus 27.1 GPa, shear modulus 15.8 GPa, Young's modulus 39.8 GPa, Poisson's ratio 0.25."]}, "run_times": {"this_calculation": ["The learned potential PET-OMat, finite-difference Hessian to precondition DFT's relaxation, 5 runs (5 atoms): 8 to 11 s each on 4 vCPUs (Intel Xeon), summing to 46 s.", "VASP, LAK relaxation in a fixed cell for the elastic constants, 4 runs (5 atoms, 121 k-points): from 1.7 min (3 steps) to 5.2 min (4 steps) on 16 vCPUs, summing to 12 min.", "VASP, LAK relaxation in a fixed cell for the elastic constants (5 atoms, 121 k-points, 2 steps): 1.9 min on 4 vCPUs (AMD EPYC).", "Together these used 3.4 vCPU-hours."]}}